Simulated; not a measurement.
{"formula": "Sr8PdBi5", "space_group": "I-4", "property": "plasma frequency and Fermi velocity", "method": {"name": "r²SCAN+rVV10", "program": "The DFT code and BoltzTraP2 26.3.1", "known_error": "In our tests on 28 metals, its plasma frequencies missed the measured ones by 13% in the median and were mostly too high, most of all in the magnets Fe and FeSn, at 1.7 and 2.6 times the measured."}, "notes": ["BoltzTraP2 interpolated the bands from 186 irreducible k-points. The sums over the Fermi surface are at 300 K, without spin–orbit coupling. The plasma frequency is Drude's, unscreened. All electrons are taken to have one mean free path λ, which isn't calculated. Correlations that make electrons heavier are left out."], "caution": "The crystal's structure or ground state is in some doubt; see the notes after the results.", "structure": {"cell": {"a": 9.978, "c": 10.058}, "sites": [["Sr", "8g", 0.0657, 0.3123, 0.9528], ["Sr", "8g", 0.0771, 0.1764, 0.3068], ["Pd", "2a", 0, 0, 0], ["Bi", "2c", 0, 0.5, 0.25], ["Bi", "8g", 0.1272, 0.2479, 0.63]], "relaxed_in": "r²SCAN+rVV10", "starting_structure": "a calculated one from the Alexandria database"}, "values": {"plasma_frequency_eV": 1.19, "rms_fermi_velocity_1e5_m_per_s": 1.66, "resistivity_times_mean_free_path_1e-16_ohm_m2": 65.0, "lowest_plasma_frequency_eV": 1.03, "highest_plasma_frequency_eV": 1.26, "resistivity_times_mean_free_path_along_best_axis_1e-16_ohm_m2": 60.9, "resistivity_times_mean_free_path_along_worst_axis_1e-16_ohm_m2": 75.4}, "ground_state": {"method": "r²SCAN+rVV10", "program": "dft", "energy_above_hull_meV_per_atom": 72, "magnetic_order": "none"}, "notes_on_the_results": {"notes": ["The plasma frequency is 1.26 eV in the ab plane and 1.03 along c, with a root mean square of 1.19. On their own k-mesh, these sums have 0.70 states per eV and atom at the Fermi level.", "The resistivity times λ is 60.9 × 10⁻¹⁶ Ω m² in the ab plane and 75.4 along c, with a harmonic mean of 65.0.", "The remaining notes are on the crystal's structure and ground state.", "The ground state's Fermi level lies about 0.2 eV below a gap of about 1.0 eV, with 1 hole between them for every 14 atoms.", "Spin–orbit coupling takes the ground state's density of states at the Fermi level from 0.63 to 0.45 per eV per atom. So large a change may come from a sharp peak, and is then unreliable."]}, "run_times": {"this_property": ["r²SCAN+rVV10 single point with band energies, 5 runs (14 atoms, 96 k-points): from 32 s (bands at 32 k-points) to 2.1 min (bands at 320 k-points) on 16 vCPUs (Intel Xeon), summing to 6.1 min.", "BoltzTraP2, band interpolation and Boltzmann transport, 3 runs (14 atoms, 5 bands): from 2 s (186 irreducible k-points) to 3 s (75 irreducible k-points) on 4 vCPUs (AMD EPYC), summing to 8 s.", "Together these used 98 vCPU-minutes."]}}